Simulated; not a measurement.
{"formula": "BaNiGe", "space_group": "Pnma", "property": "Bader charges", "method": {"name": "r²SCAN, with Bader's analysis of the density", "program": "our DFT code", "known_error": "In our tests on over 100 crystals, our DFT code's and VASP's mean charges of an element differed by 0.01 e in the median, and by about 0.3 e at most, in perchlorates, where our DFT code's match a calculation with all the electrons."}, "notes": ["A Bader charge is not an oxidation state: in a salt it's usually smaller, and in an alloy it also counts how the atoms share the space.", "Our own script averages the atoms' charges, and gives any maximum of the density on a bond between two like atoms of a non-metal or metalloid to those atoms.", "Electrons between the atoms, as in an electride, count as an atom's unless the density has a maximum there."], "values": {"mean_charges_e": {"Ba": 1.23, "Ni": -0.44, "Ge": -0.79}, "mean_basin_volumes_Å3": {"Ba": 28.8, "Ni": 17.9, "Ge": 29.0}}, "structure": {"cell": {"a": 6.014, "b": 4.175, "c": 12.05}, "sites": [["Ba", "4c", 0.1184, 0.25, 0.1484], ["Ni", "4c", 0.0944, 0.25, 0.4594], ["Ge", "4c", 0.3716, 0.25, 0.8811]], "relaxed_in": "r²SCAN", "starting_structure": "a measured one from the Crystallography Open Database"}, "ground_state": {"method": "r²SCAN", "program": "our DFT code", "energy_above_hull_meV_per_atom": 0, "magnetic_order": "none"}, "run_times": {"this_property": ["Our DFT code, r²SCAN single point with Bader charges (12 atoms, 288 k-points): 14 s on 16 vCPUs (AMD EPYC)."]}}